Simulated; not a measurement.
{"formula": "SrGeF6", "space_group": "R-3", "property": "refractive index and optical absorption", "method": {"name": "r²SCAN by independent particles, moved to HSE06's gap, without excitons, local fields, phonons or spin–orbit coupling", "program": "dft", "known_error": "In our tests on 54 crystals with direct gaps over 1.2 eV, it missed the refractive index measured below the gap by 3% on average, while Abbe numbers were about a quarter too high, and absorption near the edge was often only half the measured."}, "notes": ["The onsets rest on HSE06's gap, which is too narrow in such halides, and leave out excitons, which lower a real edge and so take back part of that error. In our tests on five, that gap lay from 1.5 eV under the measured edge of absorption to 0.3 above it.", "The remaining notes are on the crystal's structure and ground state.", "The gap of a halide in r²SCAN is typically 25 to 35% too narrow, by our tests."], "values": {"refractive_index_at_long_wavelengths": 1.4, "electronic_permittivity": 1.97, "refractive_index_at_589_nm": 1.41, "birefringence_at_long_wavelengths": 0.002, "birefringence_at_589_nm": 0.002, "abbe_number": 110, "onset_of_direct_absorption_at_1_per_μm_eV": 9.22, "onset_above_band_gap_eV": 0.43, "onset_of_direct_absorption_at_10_per_μm_eV": 9.63, "direct_absorption_at_589_nm_per_μm": 0, "efficiency_of_an_ideal_solar_cell_0.5_μm_thick_by_direct_absorption_percent": 0.0}, "structure": {"cell": {"a": 5.307, "c": 14.743}, "sites": [["Sr", "3a", 0, 0, 0], ["Ge", "3b", 0, 0, 0.5], ["F", "18f", -0.0139, 0.2689, 0.571]], "relaxed_in": "r²SCAN", "starting_structure": "a calculated one, made by putting other elements into a structure from the Materials Project or the Crystallography Open Database and relaxing it with the learned potential PET-OMat"}, "ground_state": {"method": "r²SCAN", "program": "dft", "energy_above_hull_meV_per_atom": 23, "magnetic_order": "none"}, "notes_on_the_results": {"notes": ["Every transition is moved up by 1.49 eV, which makes the least direct gap 8.94 eV, as in HSE06. The band gap in HSE06 is 8.79 eV, and without phonons nothing is absorbed between the two.", "The transition across r²SCAN's least direct gap, at Γ, is forbidden or nearly so: its Kane energy 2|p|²/m is under 0.01 eV. The first transition at that point whose mean Kane energy is 1 eV or more lies 0.27 eV higher.", "The polarisations' onsets lie close together: their spread, from where one reaches 1 per μm to where all do, is 0.06 eV.", "Up to 16 eV, the mean ε₂, smoothed, has peaks of 1.4 at 10.9 eV, 3.1 at 13.5 eV and 2.0 at 15.6 eV.", "The remaining notes are on the crystal's structure and ground state.", "The crystal lies 23 meV per atom above another structure of this formula, one built by analogy with a form of BaGeF₆, in space group R-3m."]}, "run_times": {"this_property": ["HSE06 single point with band energies (8 atoms, 50 k-points, bands at 2 k-points): 8 s on 16 vCPUs (AMD EPYC).", "r²SCAN single point with independent-particle optics, 2 runs (8 atoms, 162 k-points): 10 s (1 k-point for the optics, 25 empty bands) and 8.0 min (35 empty bands) on 4 vCPUs (AMD EPYC).", "Together these used 35 vCPU-minutes."]}}